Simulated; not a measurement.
{"formula": "VMnRuGa", "space_group": "P4mm", "property": "plasma frequency and Fermi velocity", "method": {"name": "r²SCAN", "program": "The DFT code and BoltzTraP2 26.3.1", "known_error": "In our tests on 28 metals, its plasma frequencies missed the measured ones by 13% in the median and were mostly too high, most of all in the magnets Fe and FeSn, at 1.7 and 2.6 times the measured."}, "notes": ["BoltzTraP2 interpolated the bands from 792 irreducible k-points. The sums over the Fermi surface are at 300 K, without spin–orbit coupling. The plasma frequency is Drude's, unscreened. All electrons are taken to have one mean free path λ, which isn't calculated. Correlations that make electrons heavier are left out.", "These are the figures of the magnetic order that is given, and can change much with that order.", "The remaining notes are on the crystal's structure and ground state.", "r²SCAN can give a metal moments that are too large, or that the real one lacks, and can choose the wrong order."], "structure": {"cell": {"a": 3.103, "c": 5.657}, "sites": [["V", "1a", 0, 0, 0], ["Mn", "1b", 0.5, 0.5, 0.2423], ["Ru", "1b", 0.5, 0.5, 0.7432], ["Ga", "1a", 0, 0, 0.4968]], "relaxed_in": "r²SCAN", "starting_structure": "a calculated one from the Alexandria database"}, "values": {"plasma_frequency_eV": 3.39, "rms_fermi_velocity_1e5_m_per_s": 3.09, "resistivity_times_mean_free_path_1e-16_ohm_m2": 16.2, "lowest_plasma_frequency_eV": 1.15, "highest_plasma_frequency_eV": 4.07, "resistivity_times_mean_free_path_along_best_axis_1e-16_ohm_m2": 11.5, "resistivity_times_mean_free_path_along_worst_axis_1e-16_ohm_m2": 88.3, "spin_polarisation_of_current_percent": 50}, "ground_state": {"method": "r²SCAN", "program": "dft", "energy_above_hull_meV_per_atom": 95, "magnetic_order": "ferrimagnetic"}, "notes_on_the_results": {"notes": ["The plasma frequency is 4.07 eV in the ab plane and 1.15 along c, with a root mean square of 3.39.", "The resistivity times λ is 11.5 × 10⁻¹⁶ Ω m² in the ab plane and 88.3 along c, with a harmonic mean of 16.2.", "The mean plasma frequency is 2.94 eV for the majority spin and 1.70 eV for the minority spin, which add in squares. In these sums the two spins have 0.17 and 0.46 states per eV and atom, with root-mean-square velocities of 5.19 and 1.81 × 10⁵ m/s. With one relaxation time, the current's spin polarisation is 50%, in favour of the majority spin."]}, "run_times": {"this_property": ["r²SCAN single point with band energies, 5 runs (4 atoms, 3,888 k-points, spin-polarised): from 20 s (bands at 135 k-points) to 36 s (bands at 320 k-points) on 16 vCPUs (Intel Xeon), summing to 2.5 min.", "BoltzTraP2, band interpolation and Boltzmann transport, 3 runs (4 atoms, 8 bands): from 5 s (135 irreducible k-points) to 7 s (792 irreducible k-points) on 4 vCPUs (AMD EPYC), summing to 17 s.", "Together these used 42 vCPU-minutes."]}}